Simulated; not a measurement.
{"formula": "TlYZnS3", "space_group": "Cmcm", "property": "refractive index and optical absorption", "method": {"name": "r²SCAN by independent particles, moved to HSE06's gap, without excitons, local fields, phonons or spin–orbit coupling", "program": "dft", "known_error": "In our tests on 54 crystals with direct gaps over 1.2 eV, it missed the refractive index measured below the gap by 3% on average, while Abbe numbers were about a quarter too high, and absorption near the edge was often only half the measured."}, "notes": ["If p, d or f levels of Tl form a band edge, spin–orbit coupling mixes them, which can brighten a weak or forbidden transition, though not one that parity forbids, and can shrink the spread between polarisations.", "The onsets share the error of HSE06's gap. In our tests on 56 compounds of Tl, Pb or Bi, HSE06 without spin–orbit coupling missed the measured gap by 0.5 eV on average, and was usually too wide.", "Coordinates of k are in the reciprocal axes of the conventional cell.", "The remaining notes are on the crystal's structure and ground state.", "The gap in r²SCAN is typically 20 to 30% too narrow, by our tests.", "With spin–orbit coupling a gap in r²SCAN is usually too narrow, so it needn't be nearer the real one than the gap without."], "caution": "Some of these results are doubtful; see the notes after them.", "structure": {"cell": {"a": 3.965, "b": 14.213, "c": 10.562}, "sites": [["Tl", "4c", 0, 0.2535, 0.25], ["Y", "4a", 0, 0, 0], ["Zn", "4c", 0, 0.5385, 0.25], ["S", "4c", 0, 0.9406, 0.25], ["S", "8f", 0, 0.3762, 0.5649]], "relaxed_in": "r²SCAN", "starting_structure": "a calculated one from the Open Quantum Materials Database"}, "values": {"refractive_index_at_long_wavelengths": 2.43, "electronic_permittivity": 5.89, "refractive_index_at_589_nm": 2.57, "refractive_index_at_589_nm_by_polarisation": {"along a": 2.6, "along b": 2.55, "along c": 2.56}, "birefringence_at_long_wavelengths": 0.041, "birefringence_at_589_nm": 0.043, "abbe_number": 14, "onset_of_direct_absorption_at_1_per_μm_eV": 3.41, "onset_above_band_gap_eV": 0.25, "onset_of_direct_absorption_at_10_per_μm_eV": 3.93, "direct_absorption_at_589_nm_per_μm": 0, "efficiency_of_an_ideal_solar_cell_0.5_μm_thick_by_direct_absorption_percent": 1.6}, "ground_state": {"method": "r²SCAN", "program": "dft", "energy_above_hull_meV_per_atom": 47, "magnetic_order": "none"}, "notes_on_the_results": {"notes": ["Every transition is moved up by 0.47 eV, which makes the least direct gap 3.28 eV, as in HSE06. The band gap in HSE06 is 3.16 eV, and without phonons nothing is absorbed between the two.", "The transition across r²SCAN's least direct gap, at the zone-boundary point k = (0, 1, 0), is weak: its Kane energy 2|p|²/m is 0.07 eV, as a mean over polarisations (0.00 along a, 0.20 along b and 0.00 along c). The first transition at that point whose mean Kane energy is 1 eV or more lies 0.15 eV higher.", "Some polarisation reaches 1 per μm at 3.37 eV, and at 3.77 eV all of them do, a spread of 0.40 eV. By axis, it is first reached at 3.77 eV along a, 3.37 eV along b and 3.49 eV along c.", "Up to 10 eV, the mean ε₂, smoothed by 0.1 eV, has a peak of 13 at 5.3 eV.", "Sunlight (AM1.5G) offers 1.2 mA/cm² above the band gap of 3.16 eV, of which a film 500 nm thick on a mirror, with no reflection at its front, absorbs 0.6 by direct transitions. With only the radiative loss of a perfect absorber with that gap, a film's efficiency would be 1.6%.", "Spin–orbit coupling, which is left out, narrows the least direct gap by 0.10 eV, and may move the onsets by as much."]}, "run_times": {"this_property": ["HSE06 single point with band energies (12 atoms, 48 k-points, bands at 2 k-points): 32 s on 16 vCPUs (Intel Xeon).", "r²SCAN single point with independent-particle optics (12 atoms, 81 k-points, 119 bands, k·p interpolation between the k-points): 77 s on 4 vCPUs (Intel Xeon).", "r²SCAN single point with independent-particle optics (12 atoms, 81 k-points, 1 k-point for the optics, 35 empty bands): 26 s on 4 vCPUs (Intel Xeon).", "Together these used 15 vCPU-minutes."]}}